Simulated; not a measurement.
{"formula": "Pt6GaAl", "space_group": "P4/mmm", "property": "optical response and colour of a metal", "method": {"name": "r²SCAN", "program": "dft", "known_error": "In our tests on 21 metals, its reflectance near 633 nm missed the measured one by 4 percentage points in the median, but by 19 to 28 in copper, TiN and AuAl₂, and in an earlier test by 38 in VN."}, "notes": ["The spectrum is that of independent particles, without local fields or spin–orbit coupling. The free electrons' damping isn't calculated, but taken as 0.1 eV. The transitions between bands are smeared by 0.1 eV, and their lifetimes, which would smooth peaks and dips, are left out.", "A reflectance is a flat surface's at normal incidence, and the colour is that of its mirror reflection in daylight. They and ε are means over polarisations. The film is free-standing and has that mean ε, and the sunlight is AM1.5G. The sphere is far smaller than the wavelength, and a value for a range is a mean over photon energy.", "The lowest plasmon is taken as the first energy at which ε₁ rises through zero with an ε₂ under 2, or under 5 if that zero is sharp. The strongest peak of energy loss can lie far higher. Over 8 eV ε₁ often grazes zero, so the plasmon can be many eV wide, and another zero could have counted. Its energy hasn't been tested against measurement."], "structure": {"cell": {"a": 3.899, "c": 7.798}, "sites": [["Pt", "1a", 0, 0, 0], ["Pt", "1b", 0, 0, 0.5], ["Pt", "4i", 0, 0.5, 0.2531], ["Ga", "1c", 0.5, 0.5, 0], ["Al", "1d", 0.5, 0.5, 0.5]], "relaxed_in": "r²SCAN", "starting_structure": "a calculated one from the Alexandria database"}, "values": {"unscreened_plasma_energy_of_free_electrons_eV": 4.41, "least_unscreened_plasma_energy_over_polarisations_eV": 4.33, "polarisation_of_plasmon_and_onset": "none, as they are those of the mean ε", "lowest_plasmon_eV": 21.57, "interband_onset_eV": null, "reflectance_percent": {"450 nm": 68, "550 nm": 62, "633 nm": 60, "650 nm": 60}, "permittivity_at_633_nm": {"ε1": 12, "ε2": 37}, "interband_ε2": {"0.5 eV": 18, "0.75 eV": 19, "1 eV": 24, "1.25 eV": 27, "1.5 eV": 26, "2 eV": 37, "3 eV": 16, "5 eV": 6.3}, "colour_CIELAB": {"L*": 83, "a*": 0, "b*": -4, "C*": 4}, "sunlight_absorbed_by_an_opaque_piece_percent": 41, "daylight_through_a_10_nm_film_percent": 11, "width_of_hyperbolic_range_eV": 0.0, "absorption_of_a_small_sphere_in_water_um2_per_um3": {"400 to 700 nm": 9.0, "700 to 1350 nm": 3.3}, "mean_interband_ε2_from_800_to_2500_nm": 23}, "ground_state": {"method": "r²SCAN", "program": "dft", "energy_above_hull_meV_per_atom": 15, "magnetic_order": "none"}, "notes_on_the_results": {"notes": ["The free electrons' plasma energy is 4.41 eV (4.4 across c and 4.3 along c). The mean ε₁ first rises through zero at 0.72 eV, but with an ε₂ of 23 that is too damped to count as a plasmon. The lowest zero that is sharp, or has little loss, is the plasmon at 21.57 eV.", "Up to 8 eV, the mean ε₂ of the transitions between bands has local peaks of 37 at 2.1 eV and 7.0 at 7.2 eV. It is already over 1 at 0.3 eV, the lowest energy that is looked at, so no onset is given. A clear window, in which it stays under 1 just above the plasmon, is looked for only where the plasmon lies under 5 eV.", "Between 0.5 and 5 eV, a small sphere of it in water absorbs with its most prominent peak at 4.96 eV, where its cross-section for each volume is 74 μm² per μm³ and ε is −1.5 + 6.4i for the polarisation that absorbs most. The sphere's plasmon needs ε₁ near −3.5 and a small ε₂.", "From 6.00 eV to 6.07 eV, ε₁ is negative for one polarisation and positive for another, and that is the widest of several such stretches. But to count as hyperbolic it has to be larger in size than ε₂ in both, and no such range is 0.05 eV wide. Within that stretch it comes nearest at 6.03 eV, where ε is 0.06 + 6.3i across c and −0.05 + 6.1i along c."]}, "run_times": {"this_property": ["r²SCAN single point with independent-particle optics (8 atoms, 486 k-points, 130 bands, k·p interpolation between the k-points): 82 s on 4 vCPUs (AMD EPYC)."]}}